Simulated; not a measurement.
{"formula": "CaMg2P2", "space_group": "P-3m1", "property": "large polarons", "method": {"name": "r²SCAN, by Fröhlich's model and Feynman's solution of it, from the band masses, the Born charges and the vibrations at Γ", "program": "dft", "known_error": "In our tests on six simple semiconductors and halides, the electrons' coupling lay within 20% of the value that follows from measurements in five (listed by Devreese, arXiv:cond-mat/0004497) and was half of it in CuCl (whose measured phonon we took from memory), and holes, edges of d or f bands and compounds of Pb, Bi or Po weren't tested."}, "notes": ["Masses are in electron masses, at the polar phonons' energy from each band edge, and α is the Fröhlich coupling. The model leaves out short-range forces, which can trap a carrier whatever its α.", "The remaining notes are on the crystal's structure and ground state.", "The gap in r²SCAN is typically 20 to 30% too narrow, by our tests."], "structure": {"cell": {"a": 4.231, "c": 6.948}, "sites": [["Ca", "1a", 0, 0, 0], ["Mg", "2d", "1/3", "2/3", 0.3651], ["P", "2d", "1/3", "2/3", 0.7463]], "relaxed_in": "r²SCAN", "starting_structure": "a calculated one, made by putting other elements into a structure from the Materials Project or the Crystallography Open Database and relaxing it with the learned potential PET-OMat"}, "values": {"electron_frohlich_coupling": 0.947, "electron_polaron_binding_meV": 41, "electron_polaron_mass_m_e": 0.54, "hole_frohlich_coupling": 0.882, "hole_polaron_binding_meV": 38, "hole_polaron_mass_m_e": 0.52, "mean_longitudinal_polar_phonon_meV": 43}, "ground_state": {"method": "r²SCAN", "program": "dft", "energy_above_hull_meV_per_atom": 0, "magnetic_order": "none"}, "notes_on_the_results": {"notes": ["ε∞ is 7.00 and ε₀ is 13.4, and 1/ε∞ − 1/ε₀, as a mean over directions, is 0.0681. The longitudinal polar modes that screen most lie between 28 and 50 meV.", "Electrons, at M: the conductivity mass is 0.42, and α uses ⟨√m⟩² = 0.58. Summed over the polar modes, α is 0.95, and with a mean phonon of 42 meV the length √(ħ/2mω) is 12.4 Å. The polaron is bound by 40.7 meV, and its mass is 0.54. With the band's anisotropy, the coupling is taken to add to the polaron's mass as α = 1.32 would in a round band. By direction and band, the masses run from about 0.18 to 2.7 or more, so one mass stands for them only roughly.", "Holes, at Γ: the conductivity mass is 0.41, and α uses ⟨√m⟩² = 0.53. Summed over the polar modes, α is 0.88, and with a mean phonon of 43 meV the length √(ħ/2mω) is 13.0 Å. The polaron is bound by 38.0 meV, and its mass is 0.52. With the band's anisotropy, the coupling is taken to add to the polaron's mass as α = 1.23 would in a round band. By direction and band, the masses run from about 0.16 to 1.1 or more, so one mass stands for them only roughly."]}, "run_times": {"this_property": ["r²SCAN DFPT Γ-point phonons, permittivity and Born charges with their ground state (5 atoms, 196 k-points, further k-points of its own for the field's response): 44 s on 4 vCPUs (Intel Xeon 6975P-C).", "r²SCAN single point with band energies, 2 runs (5 atoms, 144 k-points): 7 s (bands at 98 k-points) and 7 s (bands at 56 k-points) on 4 vCPUs (AMD EPYC).", "Together these used 3.9 vCPU-minutes."]}}